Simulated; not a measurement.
{"formula": "CsRbZrCl6", "space_group": "P-31c", "property": "spin–orbit splittings at the band edges", "method": {"name": "r²SCAN with spin–orbit coupling", "program": "dft", "known_error": "In our tests on 11 semiconductors with no atom heavier than tellurium, r²SCAN's split-off energies were typically 5% under the measured ones (in Carrier and Wei, arXiv:cond-mat/0403409), while its gaps are usually too narrow, and its spin splittings have had only one test against measurement (Sakano et al., arXiv:1205.3005)."}, "notes": ["The bands, and so the gap, were made self-consistent with spin–orbit coupling, with no atom moved.", "The crystal has an inversion, which with time reversal keeps every level twofold, so no band's spins are split.", "The remaining notes are on the crystal's structure and ground state.", "The gap of a halide in r²SCAN+rVV10 is typically 25 to 35% too narrow, by our tests."], "caution": "Some of these results are doubtful; see the notes after them.", "structure": {"cell": {"a": 7.959, "c": 11.674}, "sites": [["Cs", "2b", 0, 0, 0], ["Rb", "2c", "1/3", "2/3", 0.25], ["Zr", "2d", "2/3", "1/3", 0.25], ["Cl", "12i", 0.0748, 0.4159, 0.6282]], "relaxed_in": "r²SCAN+rVV10", "starting_structure": "a calculated one from the Alexandria database"}, "values": {"r²SCAN_gap_without_the_coupling_eV": 4.17, "r²SCAN_gap_with_the_coupling_eV": 4.14, "valence_top_at": "Γ", "conduction_bottom_at": "Γ", "valence_spin_splitting_meV": 0, "valence_spin_splitting_coefficient_α_eV_Å": 0, "conduction_spin_splitting_meV": 0, "conduction_spin_splitting_coefficient_α_eV_Å": 0}, "ground_state": {"method": "r²SCAN+rVV10", "program": "dft", "energy_above_hull_meV_per_atom": 90, "magnetic_order": "none"}, "notes_on_the_results": {"notes": ["Without the coupling, the conduction edge at Γ has three levels within 33 meV. With it, the second pair of levels there lies 24 meV higher than the first, and the third 83 meV higher. The closest fit to one threefold level has a split-off energy of 66 meV, with the reverse of the coupling's sign in p orbitals. That doesn't count as a value, since without the coupling another level lies only 40 meV beyond them, and may be among those pairs.", "Without the coupling, the valence edge isn't a threefold level that lies clear of the other bands, so it gets no split-off energy."]}, "run_times": {"this_property": ["r²SCAN single point, 2 runs (18 atoms): 13 s (18 k-points) and 25 s (81 k-points) on 4 vCPUs (Intel Xeon).", "r²SCAN single point with band energies (18 atoms, 18 k-points, bands at 32 k-points): 18 s on 16 vCPUs (Intel Xeon).", "r²SCAN single point with band energies (18 atoms, 18 k-points, bands at 11 k-points): 22 s on 4 vCPUs (Intel Xeon).", "r²SCAN+SOC single point with band energies (18 atoms, 18 k-points, with a search for the band edges over many further k-points): 21 s on 16 vCPUs (Intel Xeon).", "Together these used 14 vCPU-minutes."]}}